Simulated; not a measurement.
{"formula": "LaPt2Ga2", "space_group": "I4/mmm", "property": "Bader charges", "method": {"name": "r²SCAN, with Bader's analysis of the density", "program": "our DFT code", "known_error": "In our tests on over 100 crystals, our DFT code's and VASP's mean charges of an element differed by 0.01 e in the median, and by about 0.3 e at most, in perchlorates, where our DFT code's match a calculation with all the electrons."}, "notes": ["A Bader charge is not an oxidation state: in a salt it's usually smaller, and in an alloy it also counts how the atoms share the space.", "Our own script averages the atoms' charges, and gives any maximum of the density on a bond between two like atoms of a non-metal or metalloid to those atoms.", "Electrons between the atoms, as in an electride, count as an atom's unless the density has a maximum there.", "The values leave out spin–orbit coupling."], "caution": "The crystal's structure or ground state is in some doubt; see the notes after the results.", "values": {"mean_charges_e": {"La": 1.7, "Pt": -1.35, "Ga": 0.5}, "mean_basin_volumes_Å3": {"La": 21.4, "Pt": 24.8, "Ga": 14.1}}, "structure": {"cell": {"a": 4.287, "c": 10.796}, "sites": [["La", "2a", 0, 0, 0], ["Pt", "4e", 0, 0, 0.3752], ["Ga", "4d", 0, 0.5, 0.25]], "relaxed_in": "r²SCAN", "starting_structure": "a calculated one from the Alexandria database"}, "ground_state": {"method": "r²SCAN", "program": "our DFT code", "energy_above_hull_meV_per_atom": 29, "magnetic_order": "none"}, "notes_on_the_results": {"notes": ["The remaining notes are on the crystal's structure and ground state.", "The crystal lies 29 meV per atom above another structure of this formula, one built by analogy with a form of LaPd₂Ga₂, in space group P4/nmm."]}, "run_times": {"this_property": ["Our DFT code, r²SCAN single point with Bader charges (5 atoms, 864 k-points): 13 s on 4 vCPUs (AMD EPYC)."]}}